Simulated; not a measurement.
{"property": "how strain changes a point defect's energies", "host": "B2 RuAl", "formula": "RuAl", "defect": "Ni on a site of Ru", "symbol": "Ni_Ru", "method": "Plane-wave PAW DFT in our DFT code, in a supercell of 128 sites with 6×6×6 k-points, Methfessel–Paxton smearing of 0.2 eV and the defect's own symmetry, at 0 K and without vibrations, dispersion or spin–orbit coupling. It started on that site and was rattled and relaxed, and no other site was searched. PBEsol relaxed the atoms to 0.005 eV/Å without strain, and to 0.01 at each strain of the series. r²SCAN and RPBE each moved the atoms again, without strain. Each method has its own lattice and elastic constants, and its cutoff's middle is 390 eV in PBEsol, 570 eV in r²SCAN and 390 eV in RPBE. Each relaxed cell was searched for lower electronic states of that symmetry. A strained one starts from the unstrained structure and magnetic order, so another form may come lower under strain. Dipoles come from the stress less the perfect supercell's, averaged over the defect's own symmetry.", "known_error": "On about 4×4×4 k-points the main method (PBEsol, or RPBE in Fe, Co and Ni) missed 63 measured volumes of solutes and vacancies in elemental metals by just over 25% of their mean size on average, with every clear sign right, which narrowly fails a mark that was set beforehand. It was worst in iron and for both vacancies that were checked, whose contractions came out about twice the measured ones. No compound was checked. The series' departures from straight lines depend on the k-mesh, and are unsure.", "definitions": "Strain and stress are positive in tension. The conventional cell's a lies along x and its b in the plane of x and y, and tensors are listed as xx, yy, zz, yz, xz and xy. The elastic dipole is minus the formation energy's slope in the strain, with the atoms' chemical potentials fixed. The relaxation volume is that energy's slope in the pressure, where 1 Å³ is 6.24 meV/GPa. It's the crystal's change of volume at a fixed number of sites. An atom's listed neighbours are only its nearest, and may leave out bonds that are over about a tenth longer. Under biaxial strain the crystal is a film on the named plane with a free face, and under uniaxial stress a bar along the named direction with free sides, both by linear elasticity.", "notes": [], "host_crystal": {"space_group": "Pm-3m", "a_b_c_Å": {"PBEsol": [2.976, 2.976, 2.976], "r²SCAN": [2.983, 2.983, 2.983], "RPBE": [3.021, 3.021, 3.021]}, "volume_per_atom_Å3": {"PBEsol": 13.18, "r²SCAN": 13.27, "RPBE": 13.79}, "bulk_modulus_GPa": {"PBEsol": 219, "r²SCAN": 221, "RPBE": 194}, "elastic_constants_in_PBEsol_GPa": {"C11": 337, "C12": 160, "C44": 136}}, "structure_in_PBEsol": {"point_group_within_0.04_Å": "m-3m", "in_words": "One Ni has 8 Al at 2.58 Å, and lies on a site of Ru, which in the perfect crystal has 8 neighbours at a mean 2.58 Å.", "nearest_atoms_Å": ["Ni 0.00 0.00 0.00", "Al 1.49 1.49 1.49", "Al -1.49 1.49 1.49", "Al -1.49 -1.49 1.49", "Al 1.49 1.49 -1.49", "Al -1.49 1.49 -1.49", "Al 1.49 -1.49 1.49", "Al -1.49 -1.49 -1.49", "Al 1.49 -1.49 -1.49"]}, "Bader_charges_and_volumes_in_PBEsol": "Ni -1.05 e and 15.7 Å³; the perfect host's Al +1.95 e and 5.3 Å³; the perfect host's Ru -1.95 e and 21.1 Å³", "elastic_dipole_eV": {"PBEsol": [-3.5, -3.5, -3.5, 0.0, 0.0, 0.0], "r²SCAN": [-3.7, -3.7, -3.7, 0.0, 0.0, 0.0], "RPBE": [-2.9, -2.9, -2.9, 0.0, 0.0, 0.0]}, "relaxation_volume_Å3": {"PBEsol": -2.6, "r²SCAN": -2.7, "RPBE": -2.4}, "slopes_of_the_formation_energy": {"meV_per_%_of_biaxial_strain": {"(0 0 1)": {"PBEsol": 37, "r²SCAN": 40, "RPBE": 31}}, "meV_per_%_of_strain_under_uniaxial_stress": {"[1 0 0]": {"PBEsol": 13, "r²SCAN": 14, "RPBE": 11}}}, "agreement_of_the_methods": "Each of the defect's volumes and slopes has 3 methods. Of the 3 that aren't close to zero, they agree on every sign, and their range is a median 21% of the largest size. With PBEsol in VASP at 600 eV, on the same lattice, elastic constants and k-points, the relaxation volume of the defect is -3.1 Å³ against -2.6, which differs by 4% of the host's volume per atom. Its dipole's components change by up to 0.6 eV and its principal values by 0.6, of at most 3.5.", "series_in_PBEsol": {"hydrostatic_pressure": {"volume_change_%": [-1.5, 0.0, 1.5], "pressure_GPa": [3.41, 0.0, -3.17], "defect": {"change_in_formation_energy_meV": [-56, 0, 51], "mean_distance_from_Ni_to_its_8_nearest_Al_Å": [2.561, 2.575, 2.589]}}, "biaxial_strain_on_(0 0 1)": {"strain_%": [-2.0, -1.0, 0.0, 1.0, 2.0], "stress_GPa": [-7.35, -3.56, 0.0, 3.35, 6.53], "volume_change_per_unit_strain": 1.05, "defect": {"change_in_formation_energy_meV": [-90, -41, 0, 34, 62], "mean_distance_from_Ni_to_its_8_nearest_Al_Å": [2.554, 2.564, 2.575, 2.586, 2.597]}}, "uniaxial_stress_along_[1 0 0]": {"strain_%": [-1.0, 0.0, 1.0], "stress_GPa": [-2.4, 0.0, 2.28], "volume_change_per_unit_strain": 0.36, "defect": {"change_in_formation_energy_meV": [-14, 0, 11], "mean_distance_from_Ni_to_its_8_nearest_Al_Å": [2.572, 2.575, 2.579]}}}, "run_times": ["PBEsol relaxation, in our DFT code (128 atoms): 31 s on 32 vCPUs (Intel Xeon).", "PBEsol relaxation and search for lower states of the perfect supercell, in our DFT code (128 atoms): 69 s on 32 vCPUs (AMD EPYC).", "PBEsol relaxation and search for lower states, in our DFT code (128 atoms): 377 s on 32 vCPUs (Intel Xeon).", "PBEsol relaxations and searches for lower states under strain of the perfect supercell, in our DFT code, 3 runs (128 atoms): 167 to 805 s each on 32 vCPUs (AMD EPYC).", "PBEsol relaxations and searches for lower states under strain, in our DFT code, 3 runs (128 atoms): 674 to 2,836 s each on 32 vCPUs (AMD EPYC, Intel Xeon).", "r²SCAN relaxation and search for lower states of the perfect supercell, in our DFT code (128 atoms): 201 s on 32 vCPUs (AMD EPYC).", "r²SCAN relaxation and search for lower states, in our DFT code (128 atoms): 771 s on 32 vCPUs (AMD EPYC).", "RPBE relaxation and search for lower states of the perfect supercell, in our DFT code (128 atoms): 80 s on 32 vCPUs (AMD EPYC).", "RPBE relaxation and search for lower states, in our DFT code (128 atoms): 293 s on 32 vCPUs (AMD EPYC)."]}